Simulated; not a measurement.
{"formula": "Zn4B6O13", "space_group": "I-43m", "property": "Bader charges", "method": {"name": "r²SCAN, with Bader's analysis of the density", "program": "our DFT code", "known_error": "In our tests on over 100 crystals, our DFT code's and VASP's mean charges of an element differed by 0.01 e in the median, and by about 0.3 e at most, in perchlorates, where our DFT code's match a calculation with all the electrons."}, "notes": ["Sites are numbered by element in the order of the structure's list, and are given only where an element's atoms differ by 0.05 e or more.", "A Bader charge is not an oxidation state: in a salt it's usually smaller, and in an alloy it also counts how the atoms share the space.", "Our own script averages the atoms' charges, and gives any maximum of the density on a bond between two like atoms of a non-metal or metalloid to those atoms.", "The remaining notes are on the crystal's structure and ground state.", "The gap in r²SCAN is typically 20 to 30% too narrow, by our tests."], "values": {"mean_charges_e": {"Zn": 1.36, "B": 2.44, "O": -1.55}, "charges_of_unlike_sites_e": {"O1": -1.26, "O2": -1.57}, "mean_basin_volumes_Å3": {"Zn": 10.6, "B": 1.2, "O": 12.2}}, "structure": {"cell": {"a": 7.463}, "sites": [["Zn", "8c", 0.1527, 0.1527, 0.1527], ["B", "12d", 0.25, 0.5, 0], ["O", "2a", 0, 0, 0], ["O", "24g", 0.14, 0.14, 0.4151]], "relaxed_in": "r²SCAN", "starting_structure": "a measured one from the Crystallography Open Database"}, "ground_state": {"method": "r²SCAN", "program": "our DFT code", "energy_above_hull_meV_per_atom": 0, "magnetic_order": "none"}, "run_times": {"this_property": ["Our DFT code, r²SCAN single point with Bader charges (23 atoms, 6×6×6 k-mesh): 43 s on 4 vCPUs (AMD EPYC)."]}}